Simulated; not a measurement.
{"formula": "CsNaGe2Br6", "space_group": "C2/c", "property": "Bader charges", "method": {"name": "r²SCAN+rVV10, with Bader's analysis of the density", "program": "our DFT code", "known_error": "In our tests on over 100 crystals, our DFT code's and VASP's mean charges of an element differed by 0.01 e in the median, and by about 0.3 e at most, in perchlorates, where our DFT code's match a calculation with all the electrons."}, "notes": ["Sites are numbered by element in the order of the structure's list, and are given only where an element's atoms differ by 0.05 e or more.", "A Bader charge is not an oxidation state: in a salt it's usually smaller, and in an alloy it also counts how the atoms share the space.", "Our own script averages the atoms' charges, and gives any maximum of the density on a bond between two like atoms of a non-metal or metalloid to those atoms.", "The remaining notes are on the crystal's structure and ground state.", "The gap of a halide in r²SCAN+rVV10 is typically 25 to 35% too narrow, by our tests."], "caution": "The crystal's structure or ground state is in some doubt; see the notes after the results.", "structure": {"cell": {"a": 8.981, "b": 17.511, "c": 11.132, "beta": 128.18}, "sites": [["Cs", "4e", 0, 0.0837, 0.25], ["Na", "4e", 0, 0.794, 0.25], ["Ge", "8f", 0.0461, 0.385, 0.1274], ["Br", "8f", 0.1291, 0.0812, 0.645], ["Br", "8f", 0.124, 0.2462, 0.1214], ["Br", "8f", 0.0867, 0.5764, 0.4374]], "relaxed_in": "r²SCAN+rVV10", "starting_structure": "a calculated one from the Alexandria database"}, "values": {"mean_charges_e": {"Cs": 0.86, "Na": 0.89, "Ge": 0.91, "Br": -0.6}, "charges_of_unlike_sites_e": {"Br1": -0.6, "Br2": -0.64, "Br3": -0.56}, "mean_basin_volumes_Å3": {"Cs": 39.9, "Na": 11.1, "Ge": 22.6, "Br": 40.3}}, "ground_state": {"method": "r²SCAN+rVV10", "program": "our DFT code", "energy_above_hull_meV_per_atom": 58, "magnetic_order": "none"}, "notes_on_the_results": {"notes": ["The remaining notes are on the crystal's structure and ground state.", "The crystal's relaxation moved far from the starting structure."]}, "run_times": {"this_property": ["Our DFT code, r²SCAN+rVV10 single point with Bader charges (20 atoms, 80 k-points): 25 s on 16 vCPUs (Intel Xeon)."]}}